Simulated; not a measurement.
{"property": "adsorption energy", "adsorbate": "MeOH", "adsorbate_name": "methanol", "adsorbate_formula": "CH4O", "surface": "bare hexagonal La₂O₃(0001)", "series": ["Adsorption of water and the alcohols, ROH, on bare hexagonal La₂O₃(0001), changing the group R", "Adsorption of MeOH on bare oxides, changing the oxide", "Adsorption of MeOH on hexagonal La₂O₃(0001), changing how the surface is ended"], "definition": "The energy of the slab with one adsorbate, less those of the relaxed clean slab and the free adsorbate, so that a negative one means binding. It has no zero-point, thermal or spin–orbit term.", "method": "Plane-wave PAW DFT, with a dipole correction and Gaussian smearing of 0.01 eV, extrapolated to none. r²SCAN+rVV10 relaxed the slabs at a cutoff of 570 eV with the Γ point. rev-vdW-DF2, RPBE-D3, HSE06-D3 and ωB97M-V are self-consistent single points on those structures, at 510 eV (570 for ωB97M-V). D3 is the dftd3 library's, with zero damping for RPBE and Becke–Johnson damping for HSE06. The free adsorbate is in a box, at Γ. The DFT code's cutoffs are the middle of a smooth edge, and its single points have its search for lower electronic states. The slab's runs have no spin, and that with the adsorbate was tested for a magnetic state.", "slab": "The slab was cut from the bulk crystal, with 2 layers of five planes, of which the lowest is held. Its back is bare and relaxed. Its cell has 54 O and 36 La, and one adsorbate on one side, which is 0.83 per nm².", "search": "The learned potential PET-MAD with D3 proposed poses from 80 starts and 48 further moves, and a second search proposed other sites for a product. DFT took a few steps in 11 trials, and went on to relax 6. The search was for the whole molecule, and didn't look for its reactions, whose products may lie much lower. Starts were put in contact, so a barrier may lie between the gas and a structure here.", "known_errors": "Against 25 measured energies of small molecules on bare MgO, TiO₂ and ZnO, r²SCAN+rVV10 passed our check. It missed them by 0.12 eV on average (20% of their mean), always binding too strongly, and changes between like cases by 0.08 eV (23%). The other methods' errors in the energies were 9% in rev-vdW-DF2, 17% in RPBE-D3, 24% in HSE06-D3 and 19% in ωB97M-V. In 76 adsorptions of molecules on silicon and, less often, its oxide and nitride, mostly weak ones, the mean differences from our values corrected to CCSD(T) were 8% (0.05 eV) for r²SCAN+rVV10, 10% for rev-vdW-DF2, 12% for ωB97M-V, 15% for RPBE-D3 and 17% for HSE06-D3. In 70 random cases, two searches that were at least as thorough as this one differed by over 0.05 eV in five (by up to 1.2 eV, or about 50%), and in a sixth only one of them found a minimum with the molecule whole. So a lower structure is missed in a few per cent or more. In 25 cases, 1.3 to 2 times the area moved the energy by 0.02 eV on average (1%), and 0.19 at most. In 27 cases on nine crystalline faces, a slab half as thick again moved it by 0.01 eV on average (1%) and 0.08 at most, but on rutile TiO₂(110) the thickness moved it by up to 0.3 eV (12%).", "adsorption_energy_eV": {"r²SCAN+rVV10": -0.8, "rev-vdW-DF2": -0.71, "RPBE-D3": -0.62, "HSE06-D3": -0.84, "ωB97M-V": -0.77}, "agreement": "The 5 functionals agree on the sign. They span 0.22 eV, or 27% of r²SCAN+rVV10's value.", "lower_product_from_another_start": {"about": "So in r²SCAN+rVV10 the whole adsorbate is at best metastable. The barrier to this wasn't calculated and may be high, and other products may lie lower.", "binding": "It is split into CH3O (bonded to the surface's La) and H (bonded to the surface's La and O). Within the adsorbate 1 O–H bond opened. Within the slab 1 La–O bond formed.", "energy_from_the_same_zero_eV": {"r²SCAN+rVV10": -0.95, "rev-vdW-DF2": -0.75, "RPBE-D3": -0.49, "HSE06-D3": -0.95, "ωB97M-V": -0.91}}, "log10_of_the_desorption_rate_per_s": {"about": "Only an estimate, which takes the binding energy for the barrier. Its prefactor of 1e15 per second is assumed, and could be off by two or three powers of ten. Each 0.1 eV of error in the energy is about another, and r²SCAN+rVV10 mostly binds too strongly, so the true rate is probably higher, and may lie outside the range. A reaction may come first.", "150 °C": {"r²SCAN+rVV10": 5, "range_over_the_functionals": [5, 8]}, "300 °C": {"r²SCAN+rVV10": 8, "range_over_the_functionals": [8, 10]}}, "in_r²SCAN+rVV10": {"geometry": {"about": "A bond here is a distance within 0.4 Å of the sum of two covalent radii, or 0.3 Å with H.", "binding": "Its O is bonded to 1 La of the surface; 1 of its H is bonded to 1 La of the surface. It donates 1 hydrogen bond.", "bonds_to_the_surface": {"adsorbate O (which had bonds to 1 C and 1 H) to surface La (which had bonds to 6 O)": {"ang": [2.64], "bond_index_ICOBI": [0.27]}, "adsorbate H (which had bonds to 1 O) to surface La (which had bonds to 6 O)": {"ang": [2.6], "bond_index_ICOBI": [0.02]}}, "hydrogen_bonds_ang": [{"adsorbate O–H···O": 1.66}], "height_of_its_lowest_O_over_the_outermost_O_ang": 2.0, "its_most_changed_bonds_free_and_adsorbed_ang": {"O–H": [[0.96, 1.0]], "C–H": [[1.095, 1.098], [1.095, 1.094], [1.088, 1.089]], "C–O": [[1.42, 1.421]]}, "angles_free_and_adsorbed_deg": {"at its bonded O": [[108.1], [108.9]]}, "largest_move_in_the_slab_but_for_H_ang": {"O": 0.13}, "shortest_distance_to_its_periodic_images_ang": 9.41}, "parts_of_the_energy_eV": {"straining_the_slab": 0.09, "straining_the_adsorbate": 0.06, "joining_the_two_in_those_shapes": -0.95}, "rVV10's_term_within_the_whole_eV": -0.17, "bader_charges_e": {"net_on_the_adsorbate's_atoms": -0.04, "at_its_closest_bonds_before_and_after": {"adsorbate O (which had bonds to 1 C and 1 H)": [-1.11, -1.2], "adsorbate H (which had bonds to 1 O)": [0.56, 0.62], "surface La (which had bonds to 6 O)": [2.09, 2.1]}}, "dipole_of_the_free_adsorbate_debye": 1.6, "shift_of_the_vacuum_level_on_adsorption_eV": -0.01, "vibrations": {"about": "Harmonic and unscaled. The slab is fixed. Modes against the surface are rough, and those under 100 cm⁻¹ aren't listed.", "free_per_cm": [3829, 3113, 3035, 2982, 1507, 1494, 1472, 1373, 1172, 1082, 1041, 301], "adsorbed_per_cm": [3107, 3041, 3032, 2956, 1508, 1486, 1473, 1460, 1173, 1157, 1051, 871, 217, 202, 139, 118], "change_of_zero_point_energy_on_adsorption_eV": 0.04}, "other_relaxed_structures": [{"binding": "Its C is near enough to the surface's La for a long or partial bond. It donates 1 hydrogen bond.", "closest_bonds": ["adsorbate C (which had bonds to 3 H and 1 O) to surface La (which had bonds to 6 O), 3.42 Å"], "energy_from_the_same_zero_eV": -0.53}], "structure": {"about": "In Å, from the slab's nearest atom, with z along the outward normal.", "cell_ang": [[11.786, 0.0, 0.0], [-5.893, 10.207, 0.0], [0.0, 0.0, 27.0]], "adsorbate": ["C 1.44 1.72 2.62", "O 0.21 1.71 1.90", "H 1.32 1.24 3.59", "H 2.23 1.20 2.06", "H 1.74 2.75 2.76", "H 0.11 0.83 1.43"], "nearest_atoms_of_the_slab": ["O 0.00 0.00 0.00", "La 0.01 2.38 -0.65", "O 3.92 0.08 -0.08", "O 1.99 3.51 -0.14", "La 1.97 -1.07 -0.72", "La 3.94 2.35 -0.71", "O -1.99 3.50 -0.18", "La -1.98 -1.06 -0.70", "O 1.93 1.19 -2.18", "O -1.94 1.17 -2.19"]}}, "orbital_levels_from_the_vacuum_eV": {"about": "A thin slab's edges differ from a thick crystal's, and may be those of either face. An empty level within 1.2 eV of the vacuum is left out.", "r²SCAN+rVV10": {"clean_slab_over_the_whole_zone": {"highest_filled": -5.74, "lowest_empty": -1.34}, "free_adsorbate": {"highest_filled": -6.6}, "clean_slab_on_the_mesh": {"highest_filled": -5.81, "lowest_empty": -1.34}, "with_the_adsorbate_on_the_mesh": {"highest_filled": -5.79, "lowest_empty": -1.33, "shares_of_those_on_the_adsorbate": [0.0, 0.0]}}, "HSE06": {"clean_slab_over_the_whole_zone": {"highest_filled": -6.36}, "free_adsorbate": {"highest_filled": -7.58}, "clean_slab_on_the_mesh": {"highest_filled": -6.44}, "with_the_adsorbate_on_the_mesh": {"highest_filled": -6.44, "shares_of_those_on_the_adsorbate": [0.0]}}}, "runs_below": "They are those on the slab with its adsorbate, and any that ran out of memory. The references' had like inputs, and are left out with their warnings. The first steps were stopped after six on purpose, which the DFT code can call a failure.", "run_times": ["search for poses with the learned potential PET-MAD-S 1.6.0 and D3 (96 atoms): 1,717 s on 16 vCPUs (AMD EPYC).", "r²SCAN+rVV10 first steps from several poses in the DFT code, 4 runs (96 atoms): 188 to 537 s each on 8 vCPUs (AMD EPYC, Intel Xeon).", "r²SCAN+rVV10 relaxation, 6 runs (96 atoms): 85 to 234 s each on 8 vCPUs (AMD EPYC).", "relaxations with a learned potential, and not DFT (96 atoms): 23 s on one shared H100.", "r²SCAN+rVV10 forces at displaced structures, for vibrations, in the DFT code (96 atoms): 1,074 s on 8 vCPUs (AMD EPYC).", "r²SCAN+rVV10 single point, 3 runs (96 atoms): 116 to 220 s each on 8 vCPUs (AMD EPYC).", "rev-vdW-DF2 and RPBE single points, 2 runs (96 atoms): 61 to 80 s each on 8 vCPUs (AMD EPYC).", "HSE06 single point, 2 runs (96 atoms): 13 to 20 s each on one H200.", "ωB97M-V single point, 2 runs (96 atoms): 22 to 24 s each on one H200."]}